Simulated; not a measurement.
{"material": "amorphous Ge₄₈Se₃₇Te₁₅", "family": "selector and phase-change alloys", "design": {"base": "Ge", "second": "Te", "second_percent": 15, "third": "Se", "third_percent": 37, "fourth": null, "fourth_percent": 0}, "nominal_atomic_percent": {"Ge": 48.0, "Se": 37.0, "Te": 15.0}, "method": "One cell of this glass, which learned potentials quenched from the melt and DFT then relaxed. One cell's values scatter about the glass's. The melts were cooled under a load, which was chosen to bring six trial glasses near their measured densities. So fast a quench leaves more disorder than a real glass has, and the composition may really crystallise or unmix. VASP then calculated the cells in r²SCAN+rVV10 at one k-point, without spin. A cell counts as relaxed if no force is over 0.15 eV/Å. A learned potential proposes how the ions follow a strain or a field, and directions in which it slides are pinned. That can leave one cell's modulus a fifth too high. The moduli are Voigt's averages, an upper bound. Neighbours are counted within 0.4 Å of the sum of their covalent radii but not across four-membered rings, and their means are over the atoms. The mean bond length averages each kind of bond's median. The formation energy is from the elements' crystals and molecules, whose runs had their own cutoff and k-meshes, with no correction. The electrons' responses are plain r²SCAN's. The spectrum is of independent electrons on a finer mesh, with the empty bands raised by HSE06's shift. Tauc's line is fitted where α is 100,000 to 400,000 per cm. The index is at 1550 nm, from that spectrum alone. The index leaves out the defects' absorption, below the Tauc gap or under 0.25 eV in r²SCAN. A nearly gapless cell's index can be a fifth from the others'.", "check_against_measurements": {"summary": "Against measurements on chalcogenide films and glasses, this method's mean error, and its root-mean-square error in a change, were: density 3% low and 4% (32 cases, and 1 with no value); Young's modulus 14% low and 20% (32 cases); index 7% high and 11% (18 cases); dielectric constant κ 4% high and 24% (8 cases, and 2 with no value); Tauc gap 22% low and 29% (27 cases). Over amorphous materials of all sorts, they were 1% high and 2% for 50 bond lengths, and 1% high and 13% for 53 coordination numbers. Between like materials the Tauc gap did no better than predicting no change. There were too few cases to judge dielectric constant κ. No formation energy or thermal conductivity was compared.", "properties": {"density": {"bar": "met", "least_change_taken_as_resolved": "10%"}, "Young's modulus": {"bar": "missed, with an error in a change of 20%, against a bar of 13% and 44% for predicting no change", "least_change_taken_as_resolved": "22%"}, "refractive index": {"bar": "missed, with an error in a change of 11%, against a bar of 3.5% and 22% for predicting no change", "least_change_taken_as_resolved": "13%"}, "mean bond length": {"bar": "missed, with an error in a change of 2.7% among films, against a bar of 2% and 22% for predicting no change", "least_change_taken_as_resolved": "4%"}, "mean coordination number": {"bar": "missed, with an error in a change of 13% (15% among films), against a bar of 10% and 69% for predicting no change", "least_change_taken_as_resolved": "17%"}}, "failed": {"Tauc gap, between like materials": "an error in a change of 29%, against a bar of 9% and 24% for predicting no change"}}, "atoms_in_the_cell": {"Ge": 48, "Se": 37, "Te": 15}, "density_g_per_cm3": 5.052, "youngs_modulus_gpa": 32.214, "mean_coordination": 2.96, "mean_bond_length_angstrom": 2.546, "formation_energy_ev_per_atom": -0.077, "bulk_modulus_gpa": 23.787, "shear_modulus_gpa": 12.64, "failures": [], "structure_from_the_learned_potential": {"cubic_cell_side_angstrom": 13.982, "positions_angstrom": {"Ge": [[1.963, 0.167, 1.146], [10.101, 5.374, 8.782], [5.618, 1.989, 13.023], [4.226, 3.606, 9.491], [12.414, 10.679, 1.608], [4.429, 0.719, 2.031], [9.434, 5.522, 6.31], [6.051, 4.455, 7.978], [0.809, 5.044, 3.859], [0.114, 1.299, 4.01], [9.207, 0.307, 8.645], [12.363, 13.224, 1.743], [13.026, 2.343, 0.183], [2.815, 10.402, 5.991], [1.625, 13.801, 8.297], [7.021, 12.222, 11.364], [4.955, 7.358, 3.49], [12.589, 9.201, 9.166], [12.009, 7.517, 3.68], [12.141, 1.778, 7.27], [0.771, 9.209, 4.504], [12.278, 7.897, 12.975], [7.234, 7.19, 10.832], [5.781, 3.03, 4.688], [9.831, 4.201, 4.238], [4.181, 9.226, 9.879], [10.986, 12.674, 9.695], [6.46, 4.244, 1.755], [9.237, 9.422, 7.098], [6.052, 10.507, 5.196], [0.693, 10.477, 8.885], [3.865, 9.219, 2.22], [11.965, 4.961, 10.641], [4.506, 1.09, 9.221], [7.709, 7.588, 0.659], [5.044, 11.538, 9.832], [9.425, 0.308, 4.922], [4.362, 9.769, 13.85], [8.61, 0.138, 1.126], [10.956, 13.741, 12.077], [11.193, 4.146, 1.279], [9.428, 9.195, 11.193], [1.489, 8.739, 2.17], [9.553, 2.422, 0.389], [3.201, 12.48, 11.182], [5.188, 6.375, 12.171], [13.063, 5.805, 0.263], [1.627, 3.331, 6.81]], "Se": [[0.425, 9.986, 0.464], [11.974, 3.502, 3.481], [12.454, 10.043, 4.004], [5.7, 7.703, 8.965], [7.641, 3.645, 13.609], [6.243, 13.777, 0.551], [0.545, 11.964, 7.041], [8.677, 11.223, 9.821], [3.221, 0.845, 11.479], [5.436, 6.325, 0.641], [11.79, 0.134, 5.5], [5.177, 0.688, 4.251], [8.22, 13.263, 6.671], [13.233, 3.796, 6.583], [8.397, 2.299, 3.931], [9.922, 2.485, 7.739], [3.517, 11.953, 13.517], [6.282, 2.306, 7.001], [2.001, 1.085, 6.151], [1.911, 3.962, 9.057], [9.526, 7.855, 9.001], [10.224, 7.603, 5.463], [9.405, 5.57, 2.334], [4.072, 4.279, 11.812], [1.036, 2.449, 1.796], [4.348, 2.981, 1.075], [11.87, 10.031, 11.297], [4.59, 8.546, 5.69], [10.403, 2.094, 12.159], [2.363, 8.85, 8.312], [10.561, 6.267, 12.21], [9.56, 12.507, 13.602], [0.973, 11.599, 10.94], [0.654, 13.0, 2.999], [0.002, 7.027, 5.279], [9.062, 12.781, 3.117], [11.488, 10.368, 7.413]], "Te": [[7.793, 4.571, 9.959], [13.508, 6.8, 9.376], [4.084, 11.498, 3.465], [1.575, 6.205, 1.484], [7.115, 0.854, 10.309], [13.461, 13.751, 13.237], [7.354, 8.482, 3.176], [3.152, 4.754, 5.254], [10.603, 8.985, 0.774], [3.084, 8.135, 12.114], [6.828, 9.692, 13.14], [0.146, 4.138, 12.474], [6.906, 6.06, 6.074], [4.688, 12.174, 7.322], [13.251, 0.877, 9.38]]}}, "structure_relaxed_by_dft": {"cubic_cell_side_angstrom": 13.985, "positions_angstrom": {"Ge": [[1.925, 0.185, 1.118], [10.184, 5.442, 8.762], [5.616, 1.97, 13.025], [4.244, 3.61, 9.504], [12.398, 10.737, 1.625], [4.397, 0.71, 2.051], [9.461, 5.546, 6.271], [6.097, 4.472, 8.019], [0.769, 5.002, 3.999], [0.101, 1.392, 4.04], [9.221, 0.253, 8.612], [12.317, 13.311, 1.754], [13.039, 2.337, 0.082], [2.728, 10.468, 5.936], [1.683, 13.765, 8.283], [6.99, 12.228, 11.436], [5.133, 7.439, 3.53], [12.573, 9.168, 9.151], [11.973, 7.518, 3.608], [12.142, 1.737, 7.261], [0.801, 9.164, 4.52], [12.358, 7.911, 12.949], [7.25, 7.207, 10.85], [5.658, 3.05, 4.696], [9.815, 4.176, 4.207], [4.098, 9.178, 9.884], [10.928, 12.54, 9.723], [6.479, 4.227, 1.791], [9.248, 9.415, 7.023], [6.008, 10.649, 5.23], [0.679, 10.435, 8.82], [3.929, 9.24, 2.23], [12.045, 4.89, 10.649], [4.561, 1.064, 9.164], [7.691, 7.584, 0.681], [5.05, 11.476, 9.833], [9.449, 0.29, 4.897], [4.375, 9.783, 13.832], [8.634, 0.092, 1.155], [10.985, 13.722, 12.05], [11.197, 4.102, 1.241], [9.526, 9.134, 11.233], [1.533, 8.735, 2.177], [9.566, 2.359, 0.385], [3.211, 12.469, 11.155], [5.194, 6.372, 12.22], [13.064, 5.824, 0.333], [1.576, 3.398, 6.932]], "Se": [[0.453, 10.059, 0.533], [11.97, 3.481, 3.47], [12.501, 10.048, 4.002], [5.663, 7.668, 9.014], [7.625, 3.576, 13.618], [6.27, 13.764, 0.61], [0.599, 11.935, 6.922], [8.672, 11.186, 9.911], [3.138, 0.831, 11.392], [5.433, 6.319, 0.709], [11.829, 0.121, 5.439], [5.096, 0.702, 4.307], [8.24, 13.213, 6.626], [13.171, 3.835, 6.688], [8.405, 2.235, 3.88], [9.926, 2.437, 7.695], [3.517, 11.966, 13.501], [6.268, 2.323, 6.992], [2.021, 1.184, 6.212], [1.906, 4.021, 9.181], [9.576, 7.876, 8.987], [9.98, 7.651, 5.196], [9.398, 5.569, 2.289], [4.154, 4.222, 11.862], [1.002, 2.442, 1.758], [4.336, 2.97, 1.097], [11.911, 10.087, 11.283], [4.572, 8.622, 5.674], [10.466, 2.084, 12.134], [2.343, 8.801, 8.226], [10.641, 6.234, 12.218], [9.496, 12.504, 13.506], [0.992, 11.555, 10.873], [0.604, 13.072, 3.02], [13.934, 7.039, 5.342], [9.129, 12.71, 3.136], [11.514, 10.337, 7.365]], "Te": [[7.897, 4.559, 9.937], [13.586, 6.789, 9.427], [3.986, 11.554, 3.531], [1.572, 6.148, 1.638], [7.119, 0.797, 10.321], [13.45, 13.696, 13.197], [7.324, 8.939, 3.012], [3.152, 4.804, 5.383], [10.635, 8.956, 0.782], [3.032, 8.112, 12.188], [6.81, 9.616, 13.015], [0.202, 4.234, 12.507], [6.905, 6.129, 6.147], [4.554, 12.241, 7.336], [13.264, 0.77, 9.344]]}}, "run_times": ["melt and quench on a learned NEP in LAMMPS, and an anneal on PET-MAD-S 1.6, 6 runs (100 atoms): 963 to 1,254 s each on 4 vCPUs (AMD EPYC).", "r²SCAN+rVV10 relaxation in VASP, 6 runs (100 atoms): 682 to 2,492 s each on 16 vCPUs (AMD EPYC).", "r²SCAN response to a field in VASP, 4 runs (100 atoms): 2,269 to 3,755 s each on 16 vCPUs (AMD EPYC).", "r²SCAN+rVV10 force constants in VASP, 4 runs (100 atoms): 460 to 998 s each on 16 vCPUs (AMD EPYC).", "r²SCAN+rVV10 elastic constants in VASP, with no result: 851 s on 16 vCPUs (AMD EPYC).", "HSE06 levels in VASP, 4 runs (100 atoms): 169 to 272 s each on 16 vCPUs (AMD EPYC).", "r²SCAN optical spectrum in VASP, 4 runs (100 atoms): 504 to 680 s each on 16 vCPUs (AMD EPYC).", "r²SCAN+rVV10 elastic constants in VASP, 5 runs (100 atoms): 723 to 1,589 s each on 16 vCPUs (AMD EPYC)."]}